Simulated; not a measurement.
{"formula": "Rb2CuFe(CN)6", "space_group": "I4/mmm", "property": "Bader charges", "method": {"name": "r²SCAN, with Bader's analysis of the density", "program": "our DFT code", "known_error": "In our tests on over 100 crystals, our DFT code's and VASP's mean charges of an element differed by 0.01 e in the median, and by about 0.3 e at most, in perchlorates, where our DFT code's match a calculation with all the electrons."}, "notes": ["A Bader charge is not an oxidation state: in a salt it's usually smaller, and in an alloy it also counts how the atoms share the space.", "Our own script averages the atoms' charges, and gives any maximum of the density on a bond between two like atoms of a non-metal or metalloid to those atoms.", "The remaining notes are on the crystal's structure and ground state.", "r²SCAN can choose the wrong magnetic order, or give one to a crystal that really has none."], "caution": "The crystal's structure or ground state is in some doubt; see the notes after the results.", "values": {"mean_charges_e": {"Rb": 0.93, "Cu": 1.31, "Fe": 1.04, "C": 0.82, "N": -1.52}, "mean_basin_volumes_Å3": {"Rb": 32.0, "Cu": 9.0, "Fe": 7.8, "C": 10.6, "N": 21.0}}, "structure": {"cell": {"a": 7.061, "c": 10.985}, "sites": [["Rb", "4d", 0, 0.5, 0.25], ["Cu", "2a", 0, 0, 0], ["Fe", "2b", 0, 0, 0.5], ["C", "4e", 0, 0, 0.3286], ["C", "8h", 0.3128, 0.3128, 0], ["N", "4e", 0, 0, 0.2221], ["N", "8h", 0.1961, 0.1961, 0]], "relaxed_in": "r²SCAN", "starting_structure": "a calculated one from the Materials Project"}, "ground_state": {"method": "r²SCAN", "program": "our DFT code", "energy_above_hull_meV_per_atom": 141, "magnetic_order": "ferromagnetic", "kind_of_order_is_decided_in_this_method": false}, "notes_on_the_results": {"notes": ["The remaining notes are on the crystal's structure and ground state.", "The crystal's relaxation began in space group Fm-3m with 16 atoms in the primitive cell, and didn't keep that symmetry.", "The magnetic order is undecided, since the lowest states are too close to rank with confidence.", "Without a U, the gap in r²SCAN of a compound with moments on an open d shell can be several times too narrow."]}, "run_times": {"this_property": ["Our DFT code, r²SCAN single point with Bader charges (32 atoms, 72 k-points, spin-polarised): 53 s on 16 vCPUs (AMD EPYC)."]}}